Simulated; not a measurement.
{"formula": "Ga2AsP", "space_group": "I-42d", "property": "large polarons", "method": {"name": "r²SCAN, by Fröhlich's model and Feynman's solution of it, from the band masses, the Born charges and the vibrations at Γ", "program": "dft", "known_error": "In our tests on six simple semiconductors and halides, the electrons' coupling lay within 20% of the value that follows from measurements in five (listed by Devreese, arXiv:cond-mat/0004497) and was half of it in CuCl (whose measured phonon we took from memory), and holes, edges of d or f bands and compounds of Pb, Bi or Po weren't tested."}, "notes": ["Spin–orbit coupling is left out. Where an edge is made of the levels of As, other than s levels, it can change that carrier's mass severalfold, and the other values change with the mass.", "Masses are in electron masses, at the polar phonons' energy from each band edge, and α is the Fröhlich coupling. The model leaves out short-range forces, which can trap a carrier whatever its α.", "Here k is in the reciprocal vectors of the cell that is given.", "The remaining notes are on the crystal's structure and ground state.", "The gap in r²SCAN is typically 20 to 30% too narrow, by our tests."], "caution": "Some of these results are doubtful; see the notes after them.", "structure": {"cell": {"a": 5.558, "c": 11.104}, "sites": [["Ga", "8d", 0.2621, 0.25, 0.125], ["As", "4a", 0, 0, 0], ["P", "4b", 0, 0, 0.5]], "relaxed_in": "r²SCAN", "starting_structure": "a calculated one from the Alexandria database"}, "values": {"electron_frohlich_coupling": null, "electron_polaron_binding_meV": null, "electron_polaron_mass_m_e": null, "hole_frohlich_coupling": 0.192, "hole_polaron_binding_meV": 8.2, "hole_polaron_mass_m_e": 0.42, "mean_longitudinal_polar_phonon_meV": 42}, "ground_state": {"method": "r²SCAN", "program": "dft", "energy_above_hull_meV_per_atom": 3, "magnetic_order": "none"}, "notes_on_the_results": {"notes": ["ε∞ is 10.34 and ε₀ is 12.3, and 1/ε∞ − 1/ε₀, as a mean over directions, is 0.0158. The longitudinal polar modes that screen most lie between 33 and 47 meV.", "Electrons, at Γ: the conductivity mass is 0.099, and α uses ⟨√m⟩² = 0.094. Summed over the polar modes, α is 0.09, and with a mean phonon of 42 meV the length √(ħ/2mω) is 31.0 Å. The polaron is bound by 3.7 meV, and its mass is 0.10. None of these numbers for the electrons counts as a value, since in r²SCAN another valley at the zone-boundary point k = (0.5, 0.5, 0), or a flat stretch of the band, lies within 0.05 eV of their edge, and the model leaves that out.", "Holes, at Γ: the conductivity mass is 0.41, and α uses ⟨√m⟩² = 0.46, over 3 bands. Summed over the polar modes, α is 0.19, and with a mean phonon of 42 meV the length √(ħ/2mω) is 14.0 Å. The polaron is bound by 8.2 meV, and its mass is 0.42. By direction and band, the masses run from about 0.074 to 1.9 or more, so one mass stands for them only roughly.", "Each band within 0.12 eV of an edge is calculated out to 0.4 Å⁻¹ from it, and interpolated smoothly between the calculated directions. The conductivity mass is from the carriers' mean squared speed in those bands, by Boltzmann's weights. Their kT is set to two fifths of the phonons' energy, so that a parabolic band's current would be carried at that energy.", "For the coupling and the range of masses, a band is taken as a parabola in each direction, which understates α and the polaron's mass where it flattens further out. Where it doesn't reach the phonons' energy, the parabola is fitted where it comes nearest to that, and is rough. In the coupling, a split-off band counts by its Boltzmann factor at 300 K, or is left out if it's over 0.04 eV away and flat in some direction. A polaron's mass is the conductivity mass times the factor that Feynman's whole solution gives for the ellipsoid that best fits its band.", "The remaining notes are on the crystal's structure and ground state.", "An estimate puts this formula's other structure higher. It rests on a stored DFT result in the DFT code's r²SCAN+rVV10, shifted by a fit to the scale of the DFT code's r²SCAN. Only the shift depends on a structure that a learned potential relaxed."]}, "run_times": {"this_property": ["r²SCAN DFPT Γ-point phonons, permittivity and Born charges with their ground state (8 atoms, 5×5×5 k-mesh, 8×8×8 k-mesh for the density and further k-points of its own for the field's response): 42 s on 16 vCPUs (AMD EPYC).", "r²SCAN single point with band energies, 3 runs (8 atoms, 75 k-points): from 10 s (bands at 13 k-points) to 15 s (bands at 49 k-points) on 4 vCPUs (AMD EPYC), summing to 37 s.", "Together these used 14 vCPU-minutes."]}}